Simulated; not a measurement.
{"property": "adsorption energy", "adsorbate": "OH", "adsorbate_name": "hydroxyl radical", "adsorbate_formula": "HO", "surface": "bare TiN(100)", "series": ["Adsorption of OHx on bare TiN(100), changing the number of H", "Adsorption of the radicals CH3, NH2, OH and F on bare TiN(100), changing the element", "Adsorption of OH on the bare (100) faces of cubic nitrides and carbides, changing the compound", "Adsorption of OH on the metals, nitrides and oxides that meet in selective deposition, changing the surface"], "definition": "The energy of the slab with one adsorbate, less those of the relaxed clean slab and the free adsorbate, so that a negative one means binding. It has no zero-point, thermal or spin–orbit term.", "method": "Plane-wave PAW DFT, with a dipole correction and Gaussian smearing of 0.2 eV, extrapolated to none. r²SCAN+rVV10 relaxed the slabs at a cutoff of 570 eV with a shifted 2×2 mesh, and their energies are single points with a Γ-centred 3×3 mesh. rev-vdW-DF2, vdW-DF2 and RPBE each relaxed the lowest structure and its references again, with no search of its own (so a looser form may be lower in it) and with the slab scaled to its own lattice, at 510 eV (570 for vdW-DF2). The free adsorbate is in a box, at Γ with 0.01 eV of smearing. The DFT code's cutoffs are the middle of a smooth edge, and its single points have its search for lower electronic states. The slab's runs have no spin, and that with the adsorbate was tested for a magnetic state.", "slab": "The slab was cut from the bulk crystal, with 4 atomic layers. The lowest 2 are held at the bulk's places. Its cell has 52 Ti and 52 N, and one adsorbate on one side, which is 0.86 per nm².", "search": "The learned potential PET-MAD with D3 and another learned potential proposed poses from 208 starts and 24 further moves. DFT took a few steps in 7 trials, and went on to relax 3. The search was for the whole molecule, and didn't look for its reactions, whose products may lie much lower. Starts were put in contact, so a barrier may lie between the gas and a structure here.", "known_errors": "Against 5 measured energies of small molecules on RuO₂, IrO₂ and TiN, r²SCAN+rVV10 failed our check. It missed them by 0.47 eV on average (41% of their mean), mostly binding too strongly. The other methods' errors in the energies were 31% in rev-vdW-DF2, 17% in vdW-DF2 and 36% in RPBE. Against the RPA on its own structures, on Cu, Ru, Mo and TiN, r²SCAN+rVV10 bound molecules more strongly by 0.42 eV on average (44%, in 38 cases), and atoms and radicals by 0.45 eV (12%, in 17). rev-vdW-DF2 did so by 21% and 13%. In 70 random cases, two searches that were at least as thorough as this one differed by over 0.05 eV in five (by up to 1.2 eV, or about 50%), and in a sixth only one of them found a minimum with the molecule whole. So a lower structure is missed in a few per cent or more. In 25 cases, 1.3 to 2 times the area moved the energy by 0.02 eV on average (1%), and 0.19 at most. On ten metallic faces two more held layers moved CO's and O's energies by 0.06 eV on average (2%), and by 0.13 at most. ", "adsorption_energy_eV": {"r²SCAN+rVV10": -4.07, "rev-vdW-DF2": -4.03, "vdW-DF2": -3.96, "RPBE": -3.61}, "agreement": "The 4 functionals agree on the sign. They span 0.46 eV, or 11% of r²SCAN+rVV10's value.", "in_r²SCAN+rVV10": {"geometry": {"about": "A bond here is a distance within 0.4 Å of the sum of two covalent radii, or 0.3 Å with H.", "binding": "Its O is bonded to 1 Ti of the surface.", "bonds_to_the_surface": {"adsorbate O to surface Ti (which had 5 N among its neighbours)": {"ang": [1.86], "bond_index_ICOBI": [0.93]}}, "height_of_its_lowest_O_over_the_outermost_N_and_Ti_ang": 2.13, "its_most_changed_bonds_free_and_adsorbed_ang": {"O–H": [[0.973, 0.959]]}, "largest_move_in_the_slab_but_for_H_ang": {"Ti": 0.35}, "shortest_distance_to_its_periodic_images_ang": 10.0}, "parts_of_the_energy_eV": {"straining_the_slab": 0.79, "straining_the_adsorbate": 0.01, "joining_the_two_in_those_shapes": -4.87}, "rVV10's_term_within_the_whole_eV": -0.08, "bader_charges_e": {"net_on_the_adsorbate's_atoms": -0.62, "at_its_closest_bonds_before_and_after": {"adsorbate O": [-0.56, -1.18], "surface Ti (which had 5 N among its neighbours)": [1.84, 2.06]}}, "dipole_of_the_free_adsorbate_debye": 1.64, "work_function_clean_and_covered_eV": [2.78, 3.04], "d_band_centre_of_the_clean_site_from_the_fermi_level_eV": {"Ti": 0.83}, "moments_muB": {"free_adsorbate": 1.0, "clean_slab": 0.0, "slab_with_the_adsorbate": 0.0, "of_which_on_the_adsorbate_by_hirshfeld": 0.0}, "vibrations": {"about": "Harmonic and unscaled. The slab is fixed but for atoms bonded to the adsorbate (unless 6.5 or more times as heavy as their partner), so some modes are partly the slab's. The zero-point change is with all of it fixed. The adsorbed list has only modes with over 12% of their kinetic energy on the adsorbate. Modes against the surface are rough, and those under 100 cm⁻¹ aren't listed.", "free_per_cm": [3716], "adsorbed_per_cm": [3858, 620, 477, 182, 161, 147, 140], "change_of_zero_point_energy_on_adsorption_eV": 0.1}, "structure": {"about": "In Å, from the slab's nearest atom, with z along the outward normal.", "cell_ang": [[10.77, 0.0, 0.0], [0.0, 10.77, 0.0], [0.0, 0.0, 23.0]], "adsorbate": ["O 0.00 0.02 1.86", "H 0.16 -0.76 2.39"], "nearest_atoms_of_the_slab": ["Ti 0.00 0.00 0.00", "N 0.42 -2.08 -0.22", "N -0.42 2.07 -0.23", "N 2.08 0.41 -0.25", "N -2.08 -0.42 -0.25", "Ti -2.48 1.65 -0.35", "Ti 1.66 2.48 -0.35", "Ti 2.48 -1.66 -0.36", "Ti -1.66 -2.49 -0.36", "N 0.00 0.00 -2.31"]}}, "as_the_other_functionals_relaxed_it": {"rev-vdW-DF2": {"lattice_longer_by_percent": 0.1, "bond_from_its_O_to_Ti_ang": 1.87}, "vdW-DF2": {"lattice_longer_by_percent": 2.5, "bond_from_its_O_to_Ti_ang": 1.89}, "RPBE": {"lattice_longer_by_percent": 1.2, "bond_from_its_O_to_Ti_ang": 1.89}}, "orbital_levels_from_the_vacuum_eV": {"about": "An empty level within 1.2 eV of the vacuum is left out.", "r²SCAN+rVV10": {"free_adsorbate": {"highest_filled": -7.69, "lowest_empty": -5.34}}}, "runs_below": "They are those on the slab with its adsorbate, and any that ran out of memory. The references' had like inputs, and are left out with their warnings. The first steps were stopped after six on purpose, which the DFT code can call a failure.", "run_times": ["relaxations with a learned potential, and not DFT (106 atoms): 17 s on one shared H100.", "search for poses with the learned potential PET-MAD-S 1.6.0 and D3 (106 atoms): 508 s on 16 vCPUs (AMD EPYC).", "r²SCAN+rVV10 first steps from several poses in the DFT code, 2 runs (106 atoms): 565 to 853 s each on 8 vCPUs (AMD EPYC).", "r²SCAN+rVV10 relaxation, 2 runs (106 atoms): 90 to 182 s each on 8 vCPUs (AMD EPYC).", "r²SCAN+rVV10 forces at displaced structures, for vibrations, in the DFT code (106 atoms): 1,151 s on 8 vCPUs (AMD EPYC).", "r²SCAN+rVV10 single point (106 atoms): 1,061 s on 16 vCPUs (AMD EPYC).", "r²SCAN+rVV10 single point (106 atoms): 373 s on 8 vCPUs (AMD EPYC).", "rev-vdW-DF2 relaxation (106 atoms): 135 s on 8 vCPUs (AMD EPYC).", "rev-vdW-DF2 single point (106 atoms): 137 s on 8 vCPUs (AMD EPYC).", "vdW-DF2 relaxation (106 atoms): 285 s on 8 vCPUs (AMD EPYC).", "vdW-DF2 single point (106 atoms): 203 s on 8 vCPUs (AMD EPYC).", "RPBE relaxation (106 atoms): 119 s on 8 vCPUs (AMD EPYC).", "RPBE single point (106 atoms): 117 s on 8 vCPUs (AMD EPYC)."]}